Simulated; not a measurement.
{"formula": "Tl2U2Se5", "space_group": "Cmce", "property": "electric field gradients and quadrupole couplings", "method": {"name": "r²SCAN+rVV10", "program": "dft", "known_error": "In our tests on 74 crystals, none a known magnet or with a U, 83 quadrupole couplings lay typically 10% from the measured ones, but small ones can be far off, and in four salts with nearly degenerate d orbitals Fe's Mössbauer splittings were mostly 1.6 to 3 times too large."}, "notes": ["The gradients are for atoms at rest. Vzz is the tensor's principal value of largest size. A site's number counts its element's sites in the structure's order.", "Spin–orbit coupling is left out, which can move the gradients at and beside Tl and U. In our tests it moved some heavy elements' by next to nothing, and Bi's in Bi₂Se₃ by over half.", "We haven't compared a gradient at Tl with measurement, so the known error doesn't cover it.", "The gradients are those of the magnetic state, whose order, uneven filling of the orbitals or slight distortion can give a site a gradient or an asymmetry that the structure's symmetry forbids. Where it makes a site's atoms differ, the largest is given.", "The remaining notes are on the crystal's structure and ground state.", "A partly filled 5f shell has several states in r²SCAN, and a calculation can end in one that is up to 0.1 eV per atom above the lowest, with another gap and another ranking of the magnetic orders.", "The ground state's moments on uranium are the spins alone, without the orbital moments that spin–orbit coupling brings. The real moments on uranium, and their order, may be quite different, or they may vanish.", "r²SCAN puts the filled 5f levels of uranium too high and the empty ones too low, so the real gap may be much wider than r²SCAN's. The ground state leaves out spin–orbit coupling, which may narrow or close its gap.", "r²SCAN+rVV10 can choose the wrong magnetic order, or give one to a crystal that really has none."], "caution": "The crystal's structure or ground state is in some doubt; see the notes after the results.", "structure": {"cell": {"a": 15.915, "b": 7.923, "c": 7.924}, "sites": [["Tl", "8d", 0.2023, 0, 0], ["U", "8f", 0, 0.1598, 0.3401], ["Se", "4a", 0, 0, 0], ["Se", "16g", 0.1143, 0.1464, 0.646]], "relaxed_in": "r²SCAN+rVV10", "starting_structure": "a calculated one from the Open Quantum Materials Database"}, "values": {"sites": {"Tl": {"Vzz_1e21_V_per_m2": -8.26, "asymmetry": 0.66}, "U": {"Vzz_1e21_V_per_m2": null}, "Se1": {"Vzz_1e21_V_per_m2": -2.59, "asymmetry": 0.02, "Vzz_axis": "along a (towards a neighbouring Tl)"}, "Se2": {"Vzz_1e21_V_per_m2": 6.75, "asymmetry": 0.79, "Vzz_axis": "at 82° to its shortest bond (to U)"}}}, "ground_state": {"method": "r²SCAN+rVV10", "program": "dft", "energy_above_hull_meV_per_atom": 9, "magnetic_order": "ferromagnetic", "kind_of_order_is_decided_in_this_method": false}, "notes_on_the_results": {"notes": ["In 10²¹ V/m², Vzz comes out as +9.65 (asymmetry 0.48) at U. That isn't given as a value, since the f shell may be partly filled, and this calculation can't be relied on for which of its orbitals are filled.", "By Löwdin's projections, Se1's p orbital along the axis of Vzz holds 1.52 electrons, and the two across it 1.46 each on average; Se2's p orbital along the axis of Vzz holds 1.44 electrons, and the two across it 1.49 each on average. These counts move charge from anions to cations, so they compare only between sites with like neighbours, and to about 0.03 electron. In our tests an imbalance of under 0.2 electron followed the gradient poorly.", "The remaining notes are on the crystal's structure and ground state.", "The magnetic order is undecided, since the states that were compared may fill their orbitals differently."]}, "run_times": {"this_property": ["r²SCAN+rVV10 single point with electric field gradients (18 atoms, 200 k-points, spin-polarised): 2.0 min on 16 vCPUs (Intel Xeon).", "r²SCAN+rVV10 single point (18 atoms, 200 k-points, spin-polarised): 2.6 min on 16 vCPUs (Intel Xeon).", "Together these used 73 vCPU-minutes."]}}